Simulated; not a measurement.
{"formula": "La2Ge2Bi", "space_group": "Cmmm", "property": "Bader charges", "method": {"name": "r²SCAN+rVV10, with Bader's analysis of the density", "program": "our DFT code", "known_error": "In our tests on over 100 crystals, our DFT code's and VASP's mean charges of an element differed by 0.01 e in the median, and by about 0.3 e at most, in perchlorates, where our DFT code's match a calculation with all the electrons."}, "notes": ["A Bader charge is not an oxidation state: in a salt it's usually smaller, and in an alloy it also counts how the atoms share the space.", "Our own script averages the atoms' charges, and gives any maximum of the density on a bond between two like atoms of a non-metal or metalloid to those atoms.", "Electrons between the atoms, as in an electride, count as an atom's unless the density has a maximum there.", "The values leave out spin–orbit coupling."], "structure": {"cell": {"a": 4.144, "b": 14.99, "c": 4.345}, "sites": [["La", "4i", 0, 0.1328, 0], ["Ge", "4j", 0, 0.2995, 0.5], ["Bi", "2c", 0.5, 0, 0.5]], "relaxed_in": "r²SCAN+rVV10", "starting_structure": "a calculated one from the Alexandria database"}, "values": {"mean_charges_e": {"La": 1.39, "Ge": -0.92, "Bi": -0.94}, "mean_basin_volumes_Å3": {"La": 24.3, "Ge": 24.2, "Bi": 38.1}}, "ground_state": {"method": "r²SCAN+rVV10", "program": "our DFT code", "energy_above_hull_meV_per_atom": 56, "magnetic_order": "none"}, "run_times": {"this_property": ["Our DFT code, r²SCAN+rVV10 single point with Bader charges (5 atoms, 672 k-points): 26 s on 4 vCPUs (AMD EPYC)."]}}